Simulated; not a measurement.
{"formula": "Zr2RuCu", "space_group": "P4/mmm", "property": "optical response and colour of a metal", "method": {"name": "r²SCAN", "program": "dft", "known_error": "In our tests on 21 metals, its reflectance near 633 nm missed the measured one by 4 percentage points in the median, but by 19 to 28 in copper, TiN and AuAl₂, and in an earlier test by 38 in VN."}, "notes": ["The spectrum is that of independent particles, without local fields or spin–orbit coupling. The free electrons' damping isn't calculated, but taken as 0.1 eV. The transitions between bands are smeared by 0.1 eV, and their lifetimes, which would smooth peaks and dips, are left out.", "A reflectance is a flat surface's at normal incidence, and the colour is that of its mirror reflection in daylight. They and ε are means over polarisations. The film is free-standing and has that mean ε, and the sunlight is AM1.5G. The sphere is far smaller than the wavelength, and a value for a range is a mean over photon energy. The dip is the lowest clear local minimum from 390 to 750 nm, and its place is only rough.", "r²SCAN puts the filled d bands of Cu too high, so any transitions from them begin too low, in a true metal by some tenths of an eV.", "The lowest plasmon is taken as the first energy at which ε₁ rises through zero with an ε₂ under 2, or under 5 if that zero is sharp. The strongest peak of energy loss can lie far higher. Over 8 eV ε₁ often grazes zero, so the plasmon can be many eV wide, and another zero could have counted. Its energy hasn't been tested against measurement."], "values": {"unscreened_plasma_energy_of_free_electrons_eV": 5.08, "least_unscreened_plasma_energy_over_polarisations_eV": 4.84, "polarisation_of_plasmon_and_onset": "along c", "lowest_plasmon_eV": 13.57, "interband_onset_eV": null, "reflectance_percent": {"450 nm": 46, "550 nm": 52, "633 nm": 56, "650 nm": 56}, "permittivity_at_633_nm": {"ε1": -0.4, "ε2": 22}, "dip_in_reflectance": {"wavelength_nm": 410, "reflectance_percent": 45}, "interband_ε2": {"0.5 eV": 47, "0.75 eV": 37, "1 eV": 24, "1.25 eV": 29, "1.5 eV": 23, "2 eV": 21, "3 eV": 14, "5 eV": 12}, "plasmonic_quality_−ε1/ε2_at_633_nm": 0.02, "colour_CIELAB": {"L*": 78, "a*": 1, "b*": 6, "C*": 6}, "sunlight_absorbed_by_an_opaque_piece_percent": 42, "daylight_through_a_10_nm_film_percent": 24, "width_of_hyperbolic_range_eV": 0.0, "absorption_of_a_small_sphere_in_water_um2_per_um3": {"400 to 700 nm": 15, "700 to 1350 nm": 5.6}, "mean_interband_ε2_from_800_to_2500_nm": 31}, "structure": {"cell": {"a": 4.629, "c": 3.233}, "sites": [["Zr", "2e", 0, 0.5, 0.5], ["Ru", "1a", 0, 0, 0], ["Cu", "1c", 0.5, 0.5, 0]], "relaxed_in": "r²SCAN", "starting_structure": "a calculated one from the Alexandria database"}, "ground_state": {"method": "r²SCAN", "program": "dft", "energy_above_hull_meV_per_atom": 52, "magnetic_order": "none"}, "notes_on_the_results": {"notes": ["The free electrons' plasma energy is 5.08 eV (4.8 across c and 5.5 along c). The plasmon is given for light polarised along c, where the crystal conducts best. That polarisation's ε₁ first rises through zero at 1.35 eV, but with an ε₂ of 22 that is too damped to count as a plasmon. The lowest zero that is sharp, or has little loss, is the plasmon at 13.57 eV.", "For light polarised along c, the ε₂ of the transitions between bands is already over 1 at 0.3 eV, the lowest energy that is looked at, so no onset is given. A clear window, in which it stays under 1 just above the plasmon, is looked for only where the plasmon lies under 5 eV.", "At 633 nm, by axis, ε is −2.6 + 21i across c and 4.0 + 24i along c. Depending on the polarisation, it reflects 57% across c and 55% along c, a contrast of 2 points.", "The absorption of a small sphere of it in water has no strong, clear peak between 0.5 and 5 eV, but rises to 44 μm² per μm³ by 5 eV. The sphere's plasmon needs ε₁ near −3.5 and a small ε₂.", "From 1.36 eV to 2.42 eV, ε₁ is negative for one polarisation and positive for another, and that is the widest of several such stretches. But to count as hyperbolic it has to be larger in size than ε₂ in both, and no such range is 0.05 eV wide. Within that stretch it comes nearest at 1.99 eV, where ε is −2.8 + 20i across c and 3.3 + 24i along c."]}, "run_times": {"this_property": ["r²SCAN single point with independent-particle optics (4 atoms, 882 k-points, 441-point k-mesh for the optics, 69 bands, k·p interpolation between the k-points): 33 s on 4 vCPUs (AMD EPYC)."]}}